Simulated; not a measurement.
{"formula": "SrNi4P2", "space_group": "R-3m", "property": "orbital make-up of the electronic states", "method": {"name": "r²SCAN, with Löwdin's projections of the states", "program": "our DFT code", "known_error": "In our tests on 61 crystals, our DFT code and VASP agreed within 0.05 eV on a centre and 1 point on a share nine times in ten, but another choice of orbitals often changes a share by 10 to 60% of itself, and typically moves a centre by 0.1 eV, or by 0.3 for an early metal's d and 0.7 for a metal's p."}, "notes": ["Our DFT code projects the states on free atoms' orbitals, made orthogonal by Löwdin's method, and our own script averages over energy, so counts and shares are approximate.", "A shell's centre is the mean energy of the middle 80% of its filled states, over all its element's atoms, and its marks are the means around their 10% and 90% points. Its count includes its share of the bonds, so a formally empty shell has one too.", "Energies are from the Fermi level, and states are counted down to −12 eV, or −17 for P 3p. A shell may have gaps between its marks, so its centre is a mean and needn't be a level. Weight in a distant band can pull a mark far out, and the centre too.", "Densities of states are of both spins, and are converged to about 5%, except beside narrow peaks and in dips. Those at the Fermi level are averaged over about 0.1 eV, so beside a steep edge they take in its tail.", "The rest of the states lies in shells that aren't named, such as most elements' outer s, or in no orbital, as between the atoms. Most metals' empty p shells aren't projected on, so their neighbours' counts and shares take in part of that weight.", "The empty d shell of Sr is projected on for the shares, and not for the counts.", "The d shell of Sr is wide enough to take in part of the neighbours' states, so its weight at the Fermi level can be too high."], "caution": "The crystal's structure or ground state is in some doubt; see the notes after the results.", "values": {"filled_shells": {"Ni 3d": {"electrons_per_atom": 8.9, "centre_eV": -2.21, "lower_mark_eV": -4.3, "upper_mark_eV": -0.9}, "P 3p": {"electrons_per_atom": 4.1, "centre_eV": -4.78, "lower_mark_eV": -6.8, "upper_mark_eV": -1.3}}, "states_at_the_fermi_level_per_eV_per_atom": 0.55, "mean_states_per_eV_per_atom_in_ranges_from_the_fermi_level": {"−1.5 to 0 eV": 1.2, "−0.3 to 0 eV": 0.68, "0 to 0.3 eV": 0.74, "0 to 1.5 eV": 0.44}, "shares_at_the_fermi_level_percent": {"Ni 3d": 66, "P 3p": 17, "Sr 4d": 8, "the rest": 8}, "states_at_the_fermi_level_per_eV_per_atom_of_its_element": {"Sr 4d": 0.33, "Ni 3d": 0.63, "P 3p": 0.34}}, "structure": {"cell": {"a": 3.873, "c": 23.265}, "sites": [["Sr", "3a", 0, 0, 0], ["Ni", "6c", 0, 0, 0.1431], ["Ni", "6c", 0, 0, 0.4368], ["P", "6c", 0, 0, 0.2384]], "relaxed_in": "r²SCAN", "starting_structure": "a calculated one from the Alexandria database"}, "ground_state": {"method": "r²SCAN", "program": "our DFT code", "energy_above_hull_meV_per_atom": 69, "magnetic_order": "antiferromagnetic", "kind_of_order_is_decided_in_this_method": false}, "notes_on_the_results": {"notes": ["Within 1.5 eV of the Fermi level the density of states, per eV and atom and averaged over about 0.1 eV, is highest (2.77) at −1.40 eV. It stays above half of that from −2.08 to −1.02 eV, which reaches beyond those 1.5 eV. Within 1.5 eV of the Fermi level it is lowest (0.26) at the upper end of that range.", "The remaining notes are on the crystal's structure and ground state.", "The magnetic order is undecided, since the lowest states are too close to rank with confidence. DFT often gives a metal weak moments that the real one lacks, so this one's may not be real."]}, "run_times": {"this_property": ["Our DFT code, r²SCAN single point with density of states, 4 runs (14 atoms, 20×20×20 k-mesh for the density of states, spin-polarised): from 2.3 min (11×11×11 k-mesh) to 4.8 min (16×16×16 k-mesh) on 16 vCPUs (AMD EPYC), summing to 14 min.", "Of these, the runs added for the analysis of the shells (methods run: r²SCAN) used 1.7 vCPU-hours.", "Of these, the runs added for the analysis of the Fermi level (methods run: r²SCAN) used 1.9 vCPU-hours.", "A calculation may also rest on runs that weren't added for it."]}}